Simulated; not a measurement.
{"property": "adsorption energy", "adsorbate": "Zr(NMe2)4", "adsorbate_name": "tetrakis(dimethylamido)zirconium", "adsorbate_formula": "C8H24N4Zr", "surface": "bare bixbyite In₂O₃(111)", "series": ["Adsorption of compounds of Zr on bare bixbyite In₂O₃(111), changing the ligands", "Adsorption of the compounds M(NMe2)4 on bare bixbyite In₂O₃(111), changing the central atom M", "Adsorption of Zr(NMe2)4 on bare oxides, changing the oxide", "Adsorption of Zr(NMe2)4 on bixbyite In₂O₃(111), changing how the surface is ended"], "definition": "The energy of the slab with one adsorbate, less those of the relaxed clean slab and the free adsorbate, so that a negative one means binding. It has no zero-point, thermal or spin–orbit term.", "method": "Plane-wave PAW DFT, with a dipole correction and Gaussian smearing of 0.01 eV, extrapolated to none. r²SCAN+rVV10 relaxed the slabs at a cutoff of 570 eV with the Γ point. rev-vdW-DF2, RPBE-D3, HSE06-D3 and ωB97M-V are self-consistent single points on those structures, at 510 eV (570 for ωB97M-V). D3 is the dftd3 library's, with zero damping for RPBE and Becke–Johnson damping for HSE06. The free adsorbate is in a box, at Γ, relaxed from a conformer that the learned potential OrbMol chose. The DFT code's cutoffs are the middle of a smooth edge, and its single points have its search for lower electronic states. The slab's runs have no spin, and that with the adsorbate was tested for a magnetic state.", "slab": "The slab was cut from the bulk crystal, with 3 trilayers, of which the lowest is held. Its back is bare and relaxed. Its cell has 72 O and 48 In, and one adsorbate on one side, which is 0.56 per nm².", "search": "The learned potential PET-MAD with D3 and another learned potential proposed poses from 240 starts and 48 further moves. DFT took a few steps in 10 trials, and went on to relax 2. The search was for the whole molecule, and didn't look for its reactions, whose products may lie much lower. Starts were put in contact, so a barrier may lie between the gas and a structure here.", "known_errors": "Against 25 measured energies of small molecules on bare MgO, TiO₂ and ZnO, r²SCAN+rVV10 passed our check. It missed them by 0.12 eV on average (20% of their mean), always binding too strongly, and changes between like cases by 0.08 eV (23%). The other methods' errors in the energies were 9% in rev-vdW-DF2, 17% in RPBE-D3, 24% in HSE06-D3 and 19% in ωB97M-V. None of those adsorbates had Zr, so this case counts as unchecked. In 76 adsorptions of molecules on silicon and, less often, its oxide and nitride, mostly weak ones, the mean differences from our values corrected to CCSD(T) were 8% (0.05 eV) for r²SCAN+rVV10, 10% for rev-vdW-DF2, 12% for ωB97M-V, 15% for RPBE-D3 and 17% for HSE06-D3. In 70 random cases, two searches that were at least as thorough as this one differed by over 0.05 eV in five (by up to 1.2 eV, or about 50%), and in a sixth only one of them found a minimum with the molecule whole. So a lower structure is missed in a few per cent or more. In 25 cases, 1.3 to 2 times the area moved the energy by 0.02 eV on average (1%), and 0.19 at most. In 27 cases on nine crystalline faces, a slab half as thick again moved it by 0.01 eV on average (1%) and 0.08 at most, but on rutile TiO₂(110) the thickness moved it by up to 0.3 eV (12%).", "adsorption_energy_eV": {"r²SCAN+rVV10": -3.46, "rev-vdW-DF2": -2.75, "RPBE-D3": -2.62, "HSE06-D3": -3.49, "ωB97M-V": -3.58}, "agreement": "The 5 functionals agree on the sign. They span 0.96 eV, or 28% of r²SCAN+rVV10's value.", "log10_of_the_desorption_rate_per_s": {"about": "Only an estimate, which takes the binding energy for the barrier. Its prefactor of 1e16 per second is assumed, and could be off by two or three powers of ten. Each 0.1 eV of error in the energy is about another, and r²SCAN+rVV10 mostly binds too strongly, so the true rate is probably higher, and may lie outside the range. A reaction may come first.", "150 °C": {"r²SCAN+rVV10": -25, "range_over_the_functionals": [-27, -15]}, "300 °C": {"r²SCAN+rVV10": -14, "range_over_the_functionals": [-15, -7]}}, "in_r²SCAN+rVV10": {"geometry": {"about": "A bond here is a distance within 0.4 Å of the sum of two covalent radii, or 0.3 Å with H.", "binding": "Its Zr is bonded to 1 O of the surface; 2 of its N are each bonded to 1 In of the surface.", "bonds_to_the_surface": {"adsorbate Zr (which had bonds to 4 N) to surface O (which had bonds to 3 In)": {"ang": [2.22], "bond_index_ICOBI": [0.4]}, "adsorbate N (which had bonds to 2 C and 1 Zr) to surface In (which had bonds to 5 O)": {"ang": [2.29, 2.31], "bond_index_ICOBI": [0.42, 0.41]}}, "height_of_its_lowest_N_over_the_outermost_O_ang": 1.03, "its_most_changed_bonds_free_and_adsorbed_ang": {"Zr–N": [[2.058, 2.247], [2.058, 2.242], [2.058, 2.006], [2.059, 2.105]], "C–N": [[1.448, 1.469], [1.443, 1.464], [1.448, 1.466], [1.443, 1.461]], "C–H": [[1.092, 1.102], [1.097, 1.088], [1.097, 1.088], [1.097, 1.089]]}, "largest_move_in_the_slab_but_for_H_ang": {"O": 0.2}, "shortest_distance_to_its_periodic_images_ang": 7.01}, "parts_of_the_energy_eV": {"straining_the_slab": 0.52, "straining_the_adsorbate": 1.31, "joining_the_two_in_those_shapes": -5.29}, "rVV10's_term_within_the_whole_eV": -1.05, "bader_charges_e": {"net_on_the_adsorbate's_atoms": 0.2, "at_its_closest_bonds_before_and_after": {"adsorbate Zr (which had bonds to 4 N)": [2.36, 2.4], "surface O (which had bonds to 3 In)": [-1.23, -1.33], "adsorbate N (which had bonds to 2 C and 1 Zr)": [-1.26, -1.23], "surface In (which had bonds to 5 O)": [1.89, 1.91]}}, "dipole_of_the_free_adsorbate_debye": 0.03, "shift_of_the_vacuum_level_on_adsorption_eV": -0.72, "other_relaxed_structures": [{"binding": "Its Zr is bonded to 1 O of the surface; 2 of its N are each bonded to 1 In of the surface.", "closest_bonds": ["adsorbate Zr (which had bonds to 4 N) to surface O (which had bonds to 3 In), 2.18 Å", "adsorbate N (which had bonds to 2 C and 1 Zr) to surface In (which had bonds to 5 O), 2.26 Å"], "energy_from_the_same_zero_eV": -3.3}], "structure": {"about": "In Å, from the slab's nearest atom, with z along the outward normal.", "cell_ang": [[14.324, 0.0, 0.0], [-7.162, 12.405, 0.0], [0.0, 0.0, 32.0]], "adsorbate": ["Zr 0.10 0.48 2.17", "C 2.89 -0.03 1.84", "N 2.12 1.15 1.43", "C 2.82 2.34 1.90", "H 3.88 -0.06 1.35", "H 3.08 -0.04 2.92", "H 2.38 -0.97 1.56", "H 2.93 2.34 2.99", "H 2.27 3.25 1.62", "H 3.82 2.41 1.46", "C 0.75 2.61 4.52", "N 0.40 1.26 4.10", "C 0.27 0.45 5.31", "H 1.67 2.61 5.13", "H 0.92 3.27 3.67", "H -0.04 3.05 5.14", "H 0.01 -0.58 5.06", "H -0.50 0.86 5.98", "H 1.21 0.44 5.88", "C -1.02 3.24 1.79", "N -1.56 1.89 1.62", "C -2.87 1.86 2.29", "H 0.04 3.28 1.52", "H -1.12 3.59 2.82", "H -1.55 3.98 1.16", "H -3.38 0.92 2.10", "H -2.75 2.00 3.38", "H -3.52 2.67 1.93", "C 0.47 -2.61 3.13", "N -0.23 -1.40 2.77", "C -1.66 -1.51 2.96", "H 1.54 -2.50 2.97", "H 0.29 -2.87 4.18", "H 0.14 -3.45 2.51", "H -2.17 -0.59 2.64", "H -2.07 -2.32 2.34", "H -1.93 -1.68 4.01"], "nearest_atoms_of_the_slab": ["O 0.00 0.00 0.00", "In 1.75 1.13 -0.83", "O 2.06 -2.93 0.39", "In -1.67 1.25 -0.59", "O -3.42 0.01 -0.11", "O -1.44 -2.68 0.01", "O 0.14 2.63 -1.00", "O 3.64 2.04 -1.14", "O 5.81 3.31 -0.09", "O -5.43 3.39 0.06", "In -3.73 4.56 -0.58", "In 0.24 4.72 -0.95", "In 3.79 -2.21 -0.61", "O -1.84 5.15 -1.45", "O 5.23 -0.71 -1.23", "O 2.31 -0.89 -1.43", "In 4.11 4.17 -0.97", "In -5.01 1.40 -0.49", "In 5.72 1.33 -0.76", "In -3.40 -2.06 -0.49", "In 0.46 -1.99 -0.74", "O -3.47 6.41 0.40", "O 0.21 -5.86 0.41", "O -3.20 2.59 -1.24", "O 2.36 5.32 -0.95", "O 0.11 6.64 -0.10", "In -1.28 -4.74 -0.59", "In 1.99 -4.93 -0.40"]}}, "orbital_levels_from_the_vacuum_eV": {"about": "A thin slab's edges differ from a thick crystal's, and may be those of either face. An empty level within 1.2 eV of the vacuum is left out.", "r²SCAN+rVV10": {"clean_slab_over_the_whole_zone": {"highest_filled": -6.5, "lowest_empty": -5.09}, "free_adsorbate": {"highest_filled": -4.71}, "with_the_adsorbate_on_the_mesh": {"highest_filled": -5.19, "lowest_empty": -4.32, "shares_of_those_on_the_adsorbate": [0.98, 0.03]}}, "HSE06": {"clean_slab_over_the_whole_zone": {"highest_filled": -7.18, "lowest_empty": -4.79}, "free_adsorbate": {"highest_filled": -5.35}, "with_the_adsorbate_on_the_mesh": {"highest_filled": -5.75, "lowest_empty": -4.07, "shares_of_those_on_the_adsorbate": [0.98, 0.03]}}}, "runs_below": "They are those on the slab with its adsorbate, and any that ran out of memory. The references' had like inputs, and are left out with their warnings. The first steps were stopped after six on purpose, which the DFT code can call a failure.", "run_times": ["run in the DFT code that needed more memory, 2 runs: 66 to 383 s each on 8 vCPUs (AMD EPYC).", "relaxations with a learned potential, and not DFT (157 atoms): 60 s on one shared H100.", "search for poses with the learned potential PET-MAD-S 1.6.0 and D3 (157 atoms): 1,995 s on 16 vCPUs (Intel Xeon).", "r²SCAN+rVV10 first steps from several poses in the DFT code, 3 runs (157 atoms): 598 to 634 s each on 8 vCPUs (AMD EPYC, Intel Xeon).", "r²SCAN+rVV10 relaxation, 2 runs (157 atoms): 495 to 631 s each on 8 vCPUs (AMD EPYC, Intel Xeon).", "r²SCAN+rVV10 single point, 2 runs (157 atoms): 291 to 458 s each on 16 vCPUs (AMD EPYC, Intel Xeon).", "rev-vdW-DF2 and RPBE single points (157 atoms): 93 s on 8 vCPUs (Intel Xeon).", "HSE06 single point (157 atoms): 1,647 s on 8 vCPUs (AMD EPYC).", "ωB97M-V single point (157 atoms): 1,390 s on 16 vCPUs (AMD EPYC)."]}